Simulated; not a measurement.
{"formula": "ZnIn2Bi", "space_group": "P4/mmm", "property": "plasma frequency and Fermi velocity", "method": {"name": "r²SCAN+rVV10", "program": "The DFT code and BoltzTraP2 26.3.1", "known_error": "In our tests on 28 metals, its plasma frequencies missed the measured ones by 13% in the median and were mostly too high, most of all in the magnets Fe and FeSn, at 1.7 and 2.6 times the measured."}, "notes": ["BoltzTraP2 interpolated the bands from 484 irreducible k-points. The sums over the Fermi surface are at 300 K, without spin–orbit coupling. The plasma frequency is Drude's, unscreened. All electrons are taken to have one mean free path λ, which isn't calculated. Correlations that make electrons heavier are left out."], "values": {"plasma_frequency_eV": 8.69, "rms_fermi_velocity_1e5_m_per_s": 14.3, "resistivity_times_mean_free_path_1e-16_ohm_m2": 9.82, "lowest_plasma_frequency_eV": 7.33, "highest_plasma_frequency_eV": 9.29, "resistivity_times_mean_free_path_along_best_axis_1e-16_ohm_m2": 8.61, "resistivity_times_mean_free_path_along_worst_axis_1e-16_ohm_m2": 13.7}, "structure": {"cell": {"a": 3.374, "c": 8.61}, "sites": [["Zn", "1a", 0, 0, 0], ["In", "2h", 0.5, 0.5, 0.2095], ["Bi", "1b", 0, 0, 0.5]], "relaxed_in": "r²SCAN+rVV10", "starting_structure": "a calculated one from the Alexandria database"}, "ground_state": {"method": "r²SCAN+rVV10", "program": "dft", "energy_above_hull_meV_per_atom": 139, "magnetic_order": "none"}, "notes_on_the_results": {"notes": ["The plasma frequency is 9.29 eV in the ab plane and 7.33 along c, with a root mean square of 8.69. On their own k-mesh, these sums have 0.34 states per eV and atom at the Fermi level.", "The resistivity times λ is 8.61 × 10⁻¹⁶ Ω m² in the ab plane and 13.7 along c, with a harmonic mean of 9.82."]}, "run_times": {"this_property": ["r²SCAN+rVV10 single point with band energies, 4 runs (4 atoms, 432 k-points): from 8 s (bands at 84 k-points) to 13 s (bands at 320 k-points) on 4 vCPUs (AMD EPYC), summing to 40 s.", "r²SCAN+rVV10 single point with band energies (4 atoms, 432 k-points, bands at 484 k-points): 6 s on 16 vCPUs (AMD EPYC).", "BoltzTraP2, band interpolation and Boltzmann transport, 3 runs (4 atoms, 7 bands): from 11 s (198 irreducible k-points) to 13 s (484 irreducible k-points) on 4 vCPUs (AMD EPYC), summing to 36 s.", "Together these used 6.7 vCPU-minutes."]}}